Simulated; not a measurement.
{"formula": "CaRhRuO6", "space_group": "P-31c", "property": "electric field gradients and quadrupole couplings", "method": {"name": "r²SCAN", "program": "dft", "known_error": "In our tests on 74 crystals, none a known magnet or with a U, 83 quadrupole couplings lay typically 10% from the measured ones, but small ones can be far off, and in four salts with nearly degenerate d orbitals Fe's Mössbauer splittings were mostly 1.6 to 3 times too large."}, "notes": ["The gradients are for atoms at rest. Vzz is the tensor's principal value of largest size. A coupling is the size of eQVzz/h, for the isotope's tabulated quadrupole moment Q (Stone, IAEA, INDC(NDS)-0833, 2021).", "The gradients are those of the magnetic state, whose order, uneven filling of the orbitals or slight distortion can give a site a gradient or an asymmetry that the structure's symmetry forbids. Where it makes a site's atoms differ, the largest is given. An NQR line leaves out the hyperfine field of that order, which would split it.", "The remaining notes are on the crystal's structure and ground state.", "The ground state leaves out spin–orbit coupling, which is strong on Rh and Ru, and can change or remove the moments, and with them the order and any gap.", "r²SCAN can choose the wrong magnetic order, or give one to a crystal that really has none."], "caution": "The crystal's structure or ground state is in some doubt; see the notes after the results.", "structure": {"cell": {"a": 5.18, "c": 9.759}, "sites": [["Ca", "2b", 0, 0, 0], ["Rh", "2c", "1/3", "2/3", 0.25], ["Ru", "2d", "2/3", "1/3", 0.25], ["O", "12i", 0.0046, 0.3782, 0.6425]], "relaxed_in": "r²SCAN", "starting_structure": "a calculated one from the Alexandria database"}, "values": {"sites": {"Ca": {"Vzz_1e21_V_per_m2": 0.39, "asymmetry": 0.0, "isotope": "43Ca", "quadrupole_coupling_size_MHz": 0.386, "highest_NQR_line_MHz": 0.083}, "Rh": {"Vzz_1e21_V_per_m2": -11.1, "asymmetry": 0.0}, "Ru": {"Vzz_1e21_V_per_m2": 1.08, "asymmetry": 0.0, "isotope": "101Ru", "quadrupole_coupling_size_MHz": 12.1, "highest_NQR_line_MHz": 3.62}, "O": {"Vzz_1e21_V_per_m2": -5.38, "asymmetry": 0.7, "Vzz_axis": "at 70° to its shortest bond (to Ru)", "isotope": "17O", "quadrupole_coupling_size_MHz": 3.33, "highest_NQR_line_MHz": 0.926}}}, "ground_state": {"method": "r²SCAN", "program": "dft", "energy_above_hull_meV_per_atom": 55, "magnetic_order": "antiferromagnetic", "kind_of_order_is_decided_in_this_method": false}, "notes_on_the_results": {"notes": ["By Löwdin's projections, O's p orbital along the axis of Vzz holds 1.70 electrons, and the two across it 1.57 each on average. These counts move charge from anions to cations, so they compare only between sites with like neighbours, and to about 0.03 electron. In our tests an imbalance of under 0.2 electron followed the gradient poorly.", "The remaining notes are on the crystal's structure and ground state.", "The magnetic order is undecided, since the lowest states are too close to rank with confidence.", "Without a U, the gap in r²SCAN of a compound with moments on an open d shell can be several times too narrow."]}, "run_times": {"this_property": ["r²SCAN single point with electric field gradients (18 atoms, 500 k-points, spin-polarised): 42 s on 16 vCPUs (AMD EPYC).", "r²SCAN single point (18 atoms, 500 k-points, spin-polarised): 59 s on 16 vCPUs (AMD EPYC).", "Together these used 27 vCPU-minutes."]}}